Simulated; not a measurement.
{"series": "A film of tetragonal (P4mm) BaTiO₃ (001), 17 cation planes thick, ending in TiO₂, at the polar bulk's lattice, between Pt(001) electrodes", "what_changes": "the interlayer, one plane thick, at the top face", "about": "These values are gathered from the members' own records, and the series may have further members that aren't given here. A pair of members is compared in the methods that have both. The methods disagree on it if two put it in opposite orders, each by more than any stated margin, and it's otherwise too close to tell if one is within that margin. Signs are counted likewise. A percentage is null where the mean size is within the margin. Agreement between methods doesn't show that they're right.", "quantities": [{"quantity": "the electron barrier at the top electrode, with the polarisation pointing towards it, with HSE06's band edges, in eV", "methods_and_checks": ["Each is a shorted, periodic stack at 0 K, relaxed in r²SCAN+rVV10 in VASP from one domain, with interfaces that the learned potential PET-MAD proposed. The other methods are single points on that structure. The electrodes are strained onto the film, by amounts and in cells that can differ between members. An alloy is one ordered arrangement. A stack with an electrode of pure Fe, Co or Ni has collinear spin, and any other has no spin, even if it's magnetic. A barrier is the distance from the Fermi level to the film's band edge, extrapolated to its outermost cations along the straight line of the electrostatic potential at its middle's atoms, whose slope is the field. In a polar (001) fluorite that line is fitted with a tail from each face, which falls to 31% a plane, so its field is the one that the middle would have without the faces' distortions. The values with HSE06's edges are r²SCAN+rVV10's, moved by HSE06's shift of the edge in the film's bulk, so for one bulk their changes are r²SCAN+rVV10's own. These ideal interfaces miss our marks against measured ones, which are rough, oxidised and full of defects. Our 52 barriers with HSE06's edges are a mean of 0.6 eV (28%) off, counting three that we couldn't calculate as wholly wrong, and their changes between electrodes 0.47 eV (94%), with 71% of signs right. In GaN the Fermi level always came out too near the valence band, by up to 1.2 eV. In our own tests, HSE06 in the whole stack differed from its edges alone by a mean of 0.15 eV, and by up to 0.7 (25%). An electrode twice as thick moved two stacks' barriers by up to 0.07 eV (3%), and Quantum ESPRESSO matched VASP's PBEsol barriers to a mean of 0.01 eV (under 1%). Faces of nearly the same energy can have very different barriers, and the search can miss a lower one. Between HfO₂, Hf₀.₅Zr₀.₅O₂ and ZrO₂ on one electrode, beyond the usual shift between those films, 30% of the barriers differed by over 0.25 eV (14% of their mean), and the worst by 2.5 eV, which can reverse the change on switching. So such a difference may come from the face that was found, and not from the film or electrode."]}, {"quantity": "the electron barrier at the top electrode, with the polarisation pointing towards it, in eV", "methods_and_checks": ["Each is a shorted, periodic stack at 0 K, relaxed in r²SCAN+rVV10 in VASP from one domain, with interfaces that the learned potential PET-MAD proposed. The other methods are single points on that structure. The electrodes are strained onto the film, by amounts and in cells that can differ between members. An alloy is one ordered arrangement. A stack with an electrode of pure Fe, Co or Ni has collinear spin, and any other has no spin, even if it's magnetic. A barrier is the distance from the Fermi level to the film's band edge, extrapolated to its outermost cations along the straight line of the electrostatic potential at its middle's atoms, whose slope is the field. In a polar (001) fluorite that line is fitted with a tail from each face, which falls to 31% a plane, so its field is the one that the middle would have without the faces' distortions. These ideal interfaces miss our marks against measured ones, which are rough, oxidised and full of defects. Our 52 barriers with HSE06's edges are a mean of 0.6 eV (28%) off, counting three that we couldn't calculate as wholly wrong, and their changes between electrodes 0.47 eV (94%), with 71% of signs right. In GaN the Fermi level always came out too near the valence band, by up to 1.2 eV. In our own tests, HSE06 in the whole stack differed from its edges alone by a mean of 0.15 eV, and by up to 0.7 (25%). An electrode twice as thick moved two stacks' barriers by up to 0.07 eV (3%), and Quantum ESPRESSO matched VASP's PBEsol barriers to a mean of 0.01 eV (under 1%). Faces of nearly the same energy can have very different barriers, and the search can miss a lower one. Between HfO₂, Hf₀.₅Zr₀.₅O₂ and ZrO₂ on one electrode, beyond the usual shift between those films, 30% of the barriers differed by over 0.25 eV (14% of their mean), and the worst by 2.5 eV, which can reverse the change on switching. So such a difference may come from the face that was found, and not from the film or electrode."], "members": [{"member": "Al in place of all the outermost cations", "note": "Polarised downwards: Its polarisation reversed. It has doubts on the k-mesh. ", "r²SCAN+rVV10": -0.24, "PBEsol": -0.25, "LDA": -0.25, "RPBE": -0.24, "TASK": -0.23}, {"member": "Hf in place of all the outermost cations", "note": "Polarised downwards: Its polarisation reversed. It has doubts on a band edge that may pin a lower method. ", "r²SCAN+rVV10": 0.63, "PBEsol": 0.41, "LDA": 0.36, "RPBE": 0.45, "TASK": 0.82}, {"member": "Nb in place of all the outermost cations", "note": "Polarised downwards: Its polarisation reversed. It has doubts on a band edge that may pin a lower method. ", "r²SCAN+rVV10": 0.71, "PBEsol": 0.5, "LDA": 0.43, "RPBE": 0.56, "TASK": 0.88}, {"member": "Sn in place of all the outermost cations", "note": "Polarised downwards: Its polarisation reversed. It has doubts on the k-mesh. ", "r²SCAN+rVV10": 1.64, "PBEsol": 1.34, "LDA": 1.3, "RPBE": 1.4}, {"member": "no change", "note": "It has doubts on the k-mesh. ", "r²SCAN+rVV10": -0.29, "PBEsol": -0.3, "LDA": -0.29, "RPBE": -0.28, "TASK": -0.3}], "agreement": {"margin": 0.05, "all methods": {"on_each_member's_sign": {"agree": 5, "disagree": 0}, "on_each_pair's_order": {"agree": 9, "disagree": 0, "too_close_to_tell": 1}}, "PBEsol against r²SCAN+rVV10": {"on_each_member's_sign": {"agree": 5, "disagree": 0}, "on_each_pair's_order": {"agree": 9, "disagree": 0, "too_close_to_tell": 1}, "mean_absolute_difference_as_percent_of_the_mean_size": 21.4, "mean_absolute_difference_in_changes_between_members_as_percent_of_their_mean_size": 16.4}, "LDA against r²SCAN+rVV10": {"on_each_member's_sign": {"agree": 5, "disagree": 0}, "on_each_pair's_order": {"agree": 9, "disagree": 0, "too_close_to_tell": 1}, "mean_difference": -0.18, "mean_absolute_difference_as_percent_of_the_mean_size": 25.6, "mean_absolute_difference_in_changes_between_members_as_percent_of_their_mean_size": 19.8}, "RPBE against r²SCAN+rVV10": {"on_each_member's_sign": {"agree": 5, "disagree": 0}, "on_each_pair's_order": {"agree": 9, "disagree": 0, "too_close_to_tell": 1}, "mean_difference": -0.112, "mean_absolute_difference_as_percent_of_the_mean_size": 16.5, "mean_absolute_difference_in_changes_between_members_as_percent_of_their_mean_size": 14.1}, "TASK against r²SCAN+rVV10": {"on_each_member's_sign": {"agree": 4, "disagree": 0}, "on_each_pair's_order": {"agree": 5, "disagree": 0, "too_close_to_tell": 1}, "mean_difference": 0.09, "mean_absolute_difference_as_percent_of_the_mean_size": 20.3, "mean_absolute_difference_in_changes_between_members_as_percent_of_their_mean_size": 19.6}}}, {"quantity": "the upward polarisation in the film's middle, as a share of the bulk's at the same strain, after relaxing from the upward state", "methods_and_checks": ["Each is a shorted, periodic stack at 0 K, relaxed in r²SCAN+rVV10 in VASP from one domain, with interfaces that the learned potential PET-MAD proposed. The other methods are single points on that structure. The electrodes are strained onto the film, by amounts and in cells that can differ between members. An alloy is one ordered arrangement. A stack with an electrode of pure Fe, Co or Ni has collinear spin, and any other has no spin, even if it's magnetic. The barriers' changes on switching also miss our mark. Eight are a mean of 0.7 eV (130%) from measured ones, which is worse than guessing no change. SrRuO₃'s screening length on BaTiO₃ is 2.1 and 3.4 times two measured ones. An electrode twice as thick moved two stacks' changes by 0.05 eV (14 and 10%). Faces of nearly the same energy can have very different barriers, and the search can miss a lower one. Between HfO₂, Hf₀.₅Zr₀.₅O₂ and ZrO₂ on one electrode, beyond the usual shift between those films, 30% of the barriers differed by over 0.25 eV (14% of their mean), and the worst by 2.5 eV, which can reverse the change on switching. So such a difference may come from the face that was found, and not from the film or electrode."], "members": [{"member": "Al in place of all the outermost cations", "note": "Polarised downwards: Its polarisation reversed. It has doubts on the k-mesh. ", "r²SCAN+rVV10": 0.81}, {"member": "Hf in place of all the outermost cations", "note": "Polarised downwards: Its polarisation reversed. It has doubts on a band edge that may pin a lower method. ", "r²SCAN+rVV10": 1.04}, {"member": "Nb in place of all the outermost cations", "note": "Polarised downwards: Its polarisation reversed. It has doubts on a band edge that may pin a lower method. ", "r²SCAN+rVV10": 1.06}, {"member": "Sn in place of all the outermost cations", "note": "Polarised downwards: Its polarisation reversed. It has doubts on the k-mesh. ", "r²SCAN+rVV10": 1.24}, {"member": "no change", "note": "It has doubts on the k-mesh. ", "r²SCAN+rVV10": 0.76}]}, {"quantity": "the downward polarisation in the film's middle, as a share of the bulk's at the same strain, after relaxing from the downward state", "methods_and_checks": ["Each is a shorted, periodic stack at 0 K, relaxed in r²SCAN+rVV10 in VASP from one domain, with interfaces that the learned potential PET-MAD proposed. The other methods are single points on that structure. The electrodes are strained onto the film, by amounts and in cells that can differ between members. An alloy is one ordered arrangement. A stack with an electrode of pure Fe, Co or Ni has collinear spin, and any other has no spin, even if it's magnetic. The barriers' changes on switching also miss our mark. Eight are a mean of 0.7 eV (130%) from measured ones, which is worse than guessing no change. SrRuO₃'s screening length on BaTiO₃ is 2.1 and 3.4 times two measured ones. An electrode twice as thick moved two stacks' changes by 0.05 eV (14 and 10%). Faces of nearly the same energy can have very different barriers, and the search can miss a lower one. Between HfO₂, Hf₀.₅Zr₀.₅O₂ and ZrO₂ on one electrode, beyond the usual shift between those films, 30% of the barriers differed by over 0.25 eV (14% of their mean), and the worst by 2.5 eV, which can reverse the change on switching. So such a difference may come from the face that was found, and not from the film or electrode."], "members": [{"member": "Al in place of all the outermost cations", "note": "Polarised downwards: Its polarisation reversed. It has doubts on the k-mesh. ", "r²SCAN+rVV10": -0.8}, {"member": "Hf in place of all the outermost cations", "note": "Polarised downwards: Its polarisation reversed. It has doubts on a band edge that may pin a lower method. ", "r²SCAN+rVV10": -1.04}, {"member": "Nb in place of all the outermost cations", "note": "Polarised downwards: Its polarisation reversed. It has doubts on a band edge that may pin a lower method. ", "r²SCAN+rVV10": -1.06}, {"member": "Sn in place of all the outermost cations", "note": "Polarised downwards: Its polarisation reversed. It has doubts on the k-mesh. ", "r²SCAN+rVV10": -1.23}]}]}